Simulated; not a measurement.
{"formula": "HoCuS2", "space_group": "Pnma", "property": "electronic permittivity and Born charges", "method": {"name": "HSE06 perturbation theory, with the ions held, on the structure from r²SCAN", "program": "our DFT code", "known_error": "In our tests of HSE06 on 19 crystals without moments, the electronic permittivity was typically 2% from the measured one, and at worst 35% too low, but no tested crystal had 4f in the core."}, "notes": ["The indices and the reflectance, at normal incidence, hold well below the gap and above the vibrations, and the polarisability is by Clausius and Mossotti's relation. A single permittivity is a mean over directions, and the single index and the reflectance follow from the mean electronic permittivity. The principal indices are listed lowest first, and the birefringence is their spread.", "Tensors have x along a and y in the plane of a and b, and a Born tensor is that of the atom at its site's listed position, with a row for each direction of the field. An element's sites are numbered in the structure's order.", "The structure's stability wasn't tested in HSE06.", "The remaining notes are on the crystal's structure and ground state.", "Ho is calculated as trivalent, with its 4f electrons held in the core, so their moment and levels are left out. Its PAW file is pslibrary's, regenerated with an added f projector that was set by agreement with VASP.", "r²SCAN puts Cu's and Ag's filled d levels too high, so such a compound's gap is typically 0.6 to 1.1 eV too narrow, and can close."], "structure": {"cell": {"a": 13.345, "b": 3.925, "c": 6.225}, "sites": [["Ho", "4c", 0.1342, 0.25, 0.0009], ["Cu", "4c", 0.4562, 0.25, 0.1225], ["S", "4c", 0.2965, 0.25, 0.258], ["S", "4c", 0.4606, 0.25, 0.7452]], "relaxed_in": "r²SCAN", "starting_structure": "a measured one from the Crystallography Open Database"}, "values": {"electronic_permittivity": 6.37, "refractive_index": 2.52, "principal_refractive_indices": [2.437, 2.561, 2.57], "birefringence": 0.133, "reflectance_below_the_gap": 0.187, "electronic_polarisability_Å3_per_formula_unit": 12.5, "electronic_permittivity_tensor": [[5.94, 0, 0], [0, 6.6, 0], [0, 0, 6.56]], "born_charges_e": [{"site": "Ho", "mean": 4.07, "tensor": [[4.0, 0, 0.23], [0, 4.35, 0], [0.37, 0, 3.85]]}, {"site": "Cu", "mean": 0.7, "tensor": [[0.6, 0, -0.04], [0, 0.82, 0], [-0.01, 0, 0.68]]}, {"site": "S1", "mean": -2.42, "tensor": [[-2.56, 0, -1.04], [0, -2.46, 0], [-0.96, 0, -2.24]]}, {"site": "S2", "mean": -2.34, "tensor": [[-2.03, 0, -0.26], [0, -2.71, 0], [-0.1, 0, -2.29]]}]}, "ground_state": {"method": "r²SCAN", "program": "our DFT code", "energy_above_hull_meV_per_atom": 0, "magnetic_order_without_4f_moments": "none"}, "notes_on_the_results": {"notes": ["The field's first k-mesh was too coarse, so HSE06's response is from a finer one."]}, "run_times": {"this_property": ["Our DFT code, HSE06 single point (16 atoms, 12 k-points): 58 s on 16 vCPUs (AMD EPYC).", "Our DFT code, HSE06 DFPT permittivity and Born charges with their ground state (16 atoms, 12 k-points): 13 min on 16 vCPUs (AMD EPYC).", "Our DFT code, HSE06 DFPT permittivity and Born charges with their ground state (16 atoms, 64 k-points): 34 min on 32 vCPUs (AMD EPYC).", "Our DFT code, r²SCAN DFPT permittivity and Born charges with their ground state (16 atoms, 12 k-points): 2.3 min on 4 vCPUs (AMD EPYC).", "Our DFT code, r²SCAN DFPT permittivity and Born charges with their ground state (16 atoms, 48 k-points, 384-point k-mesh for the field's response in a reduced basis): 3.8 min on 16 vCPUs (AMD EPYC).", "Together these used 23 vCPU-hours."]}}